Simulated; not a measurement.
{"formula": "NiCu3Al4", "space_group": "P4/mmm", "property": "relaxed structure and formation energy", "method": {"name": "r²SCAN", "program": "dft", "known_error": "On alloys and other crystals with few anions or none in our tests, it missed measured formation enthalpies by 0.05 eV per atom and volumes by 1.5% on average. Its competing phases and elements may have used any of our builds. Put on one zero, their energies agreed within 0.13 meV per atom in nine of ten, but about one magnetic run in fifty ended in another state."}, "notes": ["A learned potential took the relaxation's first steps, and DFT finished it. No distortion of lower symmetry was looked for, except any that an order of spins or orbitals brings, so the crystal may be unstable against one.", "The hull is built from a list of measured and predicted phases of these elements, in the same method. Most of those were relaxed by a learned potential and then loosely by DFT, which in a few left the potential's cell as it was.", "In our tests the cohesive energies of 22 transition metals missed by 0.4 eV per atom on average, and a compound carries its elements' errors in proportion.", "The states at the Fermi level are averaged over about 0.1 eV.", "A label such as Cu1 counts that element's sites, in the structure's order.", "The formation energy is relative to ferromagnetic fcc Ni, fcc Cu and fcc Al.", "Our list of phases has no other structure of this formula, so none was compared."], "values": {"formation_energy_eV_per_atom": -0.325, "energy_above_hull_meV_per_atom": 47, "cohesive_energy_eV_per_atom": 4.16, "band_gap_eV": 0.0, "states_at_fermi_level_per_eV_per_atom": 0.21, "unenhanced_sommerfeld_coefficient_mJ_per_K2_per_mol_of_atoms": 0.5, "density_g_per_cm3": 5.9, "volume_Å3_per_atom": 12.57, "magnetic_order": "none", "dimensions_of_bonding": 3, "is_polar": false, "nearest_neighbours_Å": {"Ni–Al": 2.48, "Cu–Al": 2.54}, "neighbours": {"Ni": "8 Al at 2.48 Å, 2 Cu at 2.90 Å and 4 Ni at 2.92 Å", "Cu1": "8 Al at 2.56 Å and 6 Cu (4 at 2.92 and 2 at 2.99 Å)", "Cu2": "8 Al (4 at 2.54 and 4 at 2.57 Å), 1 Ni at 2.90 Å and 5 Cu (4 at 2.92 and 1 at 2.99 Å)", "Al1": "4 Ni at 2.48 Å, 4 Cu at 2.57 Å and 6 Al (1 at 2.76, 4 at 2.92 and 1 at 3.01 Å)", "Al2": "8 Cu (4 at 2.54 and 4 at 2.56 Å) and 6 Al (4 at 2.92, 1 at 3.01 and 1 at 3.02 Å)"}, "lowest_mixture_of_other_formulas": [{"formula": "NiCuAl3", "space_group": "P3m1", "share_of_atoms": 0.625, "formation_energy_eV_per_atom": -0.457, "structure_is_from": "our own calculations"}, {"formula": "Cu9Al4", "space_group": "P-43m", "share_of_atoms": 0.325, "formation_energy_eV_per_atom": -0.23, "structure_is_from": "the Materials Project"}, {"formula": "CuAl", "space_group": "C2/m", "share_of_atoms": 0.05, "formation_energy_eV_per_atom": -0.238, "structure_is_from": "the Materials Project"}], "energy_above_that_mixture_meV_per_atom": 47}, "structure": {"cell": {"a": 2.921, "c": 11.789}, "sites": [["Ni", "1a", 0, 0, 0], ["Cu", "1b", 0, 0, 0.5], ["Cu", "2g", 0, 0, 0.246], ["Al", "2h", 0.5, 0.5, 0.1169], ["Al", "2h", 0.5, 0.5, 0.3719]], "relaxed_in": "r²SCAN", "before_relaxation": {"source": "a calculated one from the Alexandria database", "space_group": "P4/mmm", "cell": {"a": 2.923, "c": 12.132}, "sites": [["Ni", "1a", 0, 0, 0], ["Cu", "1b", 0, 0, 0.5], ["Cu", "2g", 0, 0, 0.247], ["Al", "2h", 0.5, 0.5, 0.1169], ["Al", "2h", 0.5, 0.5, 0.3732]]}}, "notes_on_the_results": {"notes": ["No lower state came from starting with parallel or opposed spins."]}, "run_times": {"relaxation_and_ground_state": ["The learned potential PET-OMat, first guess at the structure, which DFT may not use (8 atoms): 9 s on 4 vCPUs (AMD EPYC).", "r²SCAN single point, 10 runs: from 7 s (8 atoms, 288 k-points, light settings) to 30 s (16 atoms, 144 k-points, spin-polarised, light settings) on 4 vCPUs (AMD EPYC), summing to 2.6 min.", "r²SCAN relaxation (8 atoms, 507 k-points, 7 steps): 18 s on 4 vCPUs (AMD EPYC).", "r²SCAN relaxation (8 atoms, 864 k-points, 4 steps): 8 s on 16 vCPUs (AMD EPYC).", "r²SCAN single point with band energies (8 atoms, 484 k-points, bands at 207 k-points): 18 s on 4 vCPUs (AMD EPYC).", "Together these used 15 vCPU-minutes."]}}